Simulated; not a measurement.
{"formula": "BaNd2CuO5", "space_group": "P4/mbm", "property": "relaxed structure and ground state", "method": {"name": "HSEsol", "program": "our DFT code", "in_general": "The crystal is relaxed with density functional theory in our DFT code, a plane-wave PAW code, using HSEsol, a hybrid of PBEsol with a quarter of exact exchange at short range, with spin. DFT starts from a learned potential's guess (PET-MAD or PET-OMat) where that lies near the starting structure, and from the starting structure too where the guess goes far. A few collinear magnetic orders are tried wherever a moment survives, and the relaxation keeps the starting symmetry unless such an order lowers it. All this is at 0 K, for perfectly ordered crystals, without zero-point energy, spin–orbit coupling, a Hubbard U or long-range dispersion forces. Here r²SCAN relaxes each crystal first and searches its magnetic orders. HSEsol then relaxes it again on a coarser k-mesh, and its energy is corrected to the usual mesh by the change that r²SCAN shows between the two. In HSE06, where we tested it, that leaves an error of about 2 meV per atom in an insulator, and up to 20 in a metal. Where both functionals give a crystal no moments and a gap of over 0.15 eV, and r²SCAN shows that the coarser mesh displaces its structure, that is corrected in the same way.", "caveats": ["Holding 4f in the core can leave false steps in formation energy against La and Lu, which keep it in the valence. We haven't measured them in HSEsol. A frozen 4f shell overstates the lanthanides' contraction. In our r²SCAN tests against measured cells, insulators' volumes were typically 2% too large with Pr or Nd and 1 to 2% too small with Dy to Tm, against 0.5% too large with Y, La or Lu.", "HSEsol keeps HSE06's screening length, which HSE06's authors chose partly by its agreement with 13 solids' measured band gaps, and this crystal may have been among them.", "Our PAW files hold the 4f electrons of Nd in the core, as those of a trivalent ion, so its 4f moments and levels are left out unless a method treats that shell by name."]}, "notes": ["Nd is calculated as trivalent, with its 4f electrons held in the core, so their moment and levels are left out. Its PAW file is pslibrary's, regenerated by Quantum ESPRESSO 7.5's atomic code with an added f projector that was set by agreement with VASP.", "Holding 4f in the core can leave false steps in formation energy against La and Lu, which keep it in the valence. We haven't measured them in HSEsol. A frozen 4f shell overstates the lanthanides' contraction. In our r²SCAN tests against measured cells, insulators' volumes were typically 2% too large with Pr or Nd and 1 to 2% too small with Dy to Tm, against 0.5% too large with Y, La or Lu."], "values": {"volume_Å3_per_atom": 14.14, "density_g_per_cm3": 7.43, "formation_energy_eV_per_atom": -2.784, "band_gap_eV": 3.52, "least_direct_gap_eV": 3.71, "magnetic_order_without_4f_moments": "ferromagnetic", "net_spin_moment_without_4f_moments_μB_per_formula_unit": 1.0, "largest_atomic_spin_moment_without_4f_moments_μB": 0.67}, "structure": {"cell": {"a": 6.645, "c": 5.764}, "sites": [["Ba", "2a", 0, 0, 0], ["Nd", "4h", 0.1718, 0.6718, 0.5], ["Cu", "2d", 0, 0.5, 0], ["O", "2b", 0, 0, 0.5], ["O", "8k", 0.3608, 0.8608, 0.241]], "relaxed_in": "HSEsol", "starting_structure": "a measured one from the Crystallography Open Database", "before_relaxation": {"space_group": "P4/mbm", "cell": {"a": 6.703, "c": 5.819}, "sites": [["Ba", "2a", 0, 0, 0], ["Nd", "4h", 0.1739, 0.6739, 0.5], ["Cu", "2d", 0, 0.5, 0], ["O", "2b", 0, 0, 0.5], ["O", "8k", 0.362, 0.862, 0.237]]}}, "measured": ["Measured at an unlisted temperature: a = 6.703 Å and c = 5.819 Å (Monatshefte für Chemie 117, 465, 1986; COD 2002119). The relaxed volume is 2.6% smaller. In the measured cell, the relaxed fractional coordinates put every atom within 0.03 Å of its measured place."], "notes_on_the_results": {"notes": ["Relaxed BaNd₂CuO₅: space group P4/mbm, 18 atoms in the primitive cell, 14.14 Å³ per atom, 7.43 g/cm³", "Neighbours: Ba has 10 O (2 at 2.88 and 8 at 2.92 Å). Nd has 8 O (2 at 2.32, 2 at 2.46 and 4 at 2.56 Å). Cu has 4 O at 1.91 Å [CuO₄ square, angles 87 to 93°]. O1 has 4 Nd at 2.46 Å and 2 Ba at 2.88 Å. O2 has 1 Cu at 1.91 Å, 3 Nd (1 at 2.32 and 2 at 2.56 Å) and 2 Ba at 2.92 Å. The shortest Nd–Nd distance is 3.23 Å, Nd–Cu 3.30 Å, Ba–Cu 3.32 Å and Ba–Nd 3.79 Å.", "Formation energy: −2.784 eV per atom, from bcc Ba (space group Im-3m), double hcp Nd (space group P6_3/mmc), fcc Cu (space group Fm-3m) and O₂ molecules.", "Magnetism: ferromagnetic, with a net moment of 1.00 μB per formula unit (μ₀M = 0.092 T). The moments within atomic spheres, whose radii are about 0.4 of each atom's shortest bond and so grow with it, are Cu 0.67, O2 0.08 μB. Nd's 4f moment is left out, since its 4f electrons are held in the core. r²SCAN searched the magnetic orders from nine collinear starts, and its best with opposed spins was then relaxed in HSEsol, as were parallel spins. In HSEsol it lies 0.0 meV per Cu below them, which is too little to rank them. In r²SCAN itself, the best order with opposed spins lies 0.2 meV per Cu below parallel spins.", "r²SCAN had relaxed the crystal to 14.61 Å³ per atom.", "Band gap (HSEsol): 3.52 eV, indirect, from M to Γ. Both edges belong to the majority spin. The least direct gap within one spin is 3.71 eV, at Γ. On this structure r²SCAN's gap is 1.57 eV, from M to a point near k = (0.3, 0.3, 0.5), and its least direct gap within one spin is 2.44 eV. Here k is in the reciprocal axes of the conventional cell."]}, "run_times": {"this_calculation": ["The learned potential PET-OMat, first guess at the structure, which DFT may not use (18 atoms): 7 s on 4 vCPUs (AMD EPYC).", "Our DFT code, r²SCAN single point, 16 runs: from 5 s (18 atoms, 24 k-points, light settings) to 28 s (36 atoms, 12 k-points, spin-polarised, light settings) on 4 vCPUs, summing to 4.4 min.", "Our DFT code, r²SCAN single point, 2 runs (36 atoms, 72 k-points, spin-polarised): 44 to 70 s each on 16 vCPUs (Intel Xeon).", "Our DFT code, r²SCAN relaxation (18 atoms, 36 k-points, spin-polarised, 6 steps): 11 s on 16 vCPUs (Intel Xeon).", "Our DFT code, HSEsol single point, 2 runs (18 atoms, 36 k-points, spin-polarised): 3.1 to 4.8 min each on 16 vCPUs (Intel Xeon).", "Our DFT code, HSEsol single point, 2 runs (36 atoms, 18 k-points, spin-polarised): 2.5 to 5.3 min each on 32 vCPUs (AMD EPYC).", "Our DFT code, PBEsol+U single point, 4 runs (spin-polarised): from 7 s (18 atoms, 3×3×3 k-mesh) to 14 s (36 atoms, 8 k-points) on 4 vCPUs (AMD EPYC), summing to 40 s.", "Our DFT code, PBEsol+U search for the lowest filling of the orbitals, 2 runs (spin-polarised, light settings): 5 s (18 atoms, 3×3×3 k-mesh) and 7 s (36 atoms, 8 k-points) on 4 vCPUs (AMD EPYC).", "Our DFT code, HSEsol relaxation (36 atoms, 18 k-points, spin-polarised, 5 steps): 12 min on 32 vCPUs (Intel Xeon).", "Our DFT code, HSEsol relaxation (18 atoms, 36 k-points, spin-polarised, 5 steps): 7.7 min on 16 vCPUs (AMD EPYC).", "Our DFT code, r²SCAN single point with band energies, 3 runs (18 atoms, 144 k-points, spin-polarised): from 12 s (bands at 49 k-points) to 22 s (bands at 13 k-points) on 16 vCPUs, summing to 46 s.", "Our DFT code, HSEsol single point with band energies (18 atoms, 36 k-points, bands at 5 k-points, spin-polarised): 3.1 min on 16 vCPUs (AMD EPYC).", "Together these used 17 vCPU-hours."]}}